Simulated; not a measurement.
{"formula": "BaMnCuAs2", "space_group": "I-4m2", "property": "optical response and colour of a metal", "method": {"name": "r²SCAN", "program": "dft", "known_error": "In our tests on 21 metals, its reflectance near 633 nm missed the measured one by 4 percentage points in the median, but by 19 to 28 in copper, TiN and AuAl₂, and in an earlier test by 38 in VN."}, "notes": ["The spectrum is that of independent particles, without local fields or spin–orbit coupling. The free electrons' damping isn't calculated, but taken as 0.1 eV. The transitions between bands are smeared by 0.1 eV, and their lifetimes, which would smooth peaks and dips, are left out.", "A reflectance is a flat surface's at normal incidence, and the colour is that of its mirror reflection in daylight. They and ε are means over polarisations. The film is free-standing and has that mean ε, and the sunlight is AM1.5G. The sphere is far smaller than the wavelength, and a value for a range is a mean over photon energy.", "r²SCAN puts the filled d bands of Cu too high, so any transitions from them begin too low, in a true metal by some tenths of an eV. These are the figures of the magnetic order that is given, and can change much with that order. The plasma energy and colour can be far off if the moments are false.", "The lowest plasmon is taken as the first energy at which ε₁ rises through zero with an ε₂ under 2, or under 5 if that zero is sharp. The strongest peak of energy loss can lie far higher. Over 8 eV ε₁ often grazes zero, so the plasmon can be many eV wide, and another zero could have counted. Its energy hasn't been tested against measurement.", "The remaining notes are on the crystal's structure and ground state.", "r²SCAN can give a metal moments that are too large, or that the real one lacks, and can choose the wrong order."], "values": {"unscreened_plasma_energy_of_free_electrons_eV": 3.06, "least_unscreened_plasma_energy_over_polarisations_eV": 2.52, "polarisation_of_plasmon_and_onset": "across c", "lowest_plasmon_eV": 12.93, "interband_onset_eV": null, "reflectance_percent": {"450 nm": 34, "550 nm": 34, "633 nm": 31, "650 nm": 30}, "permittivity_at_633_nm": {"ε1": 8.4, "ε2": 6.1}, "interband_ε2": {"0.5 eV": 18, "0.75 eV": 14, "1 eV": 7.8, "1.25 eV": 4.5, "1.5 eV": 4.1, "2 eV": 6.2, "3 eV": 8.9, "5 eV": 7.7}, "colour_CIELAB": {"L*": 64, "a*": -2, "b*": -1, "C*": 3}, "sunlight_absorbed_by_an_opaque_piece_percent": 64, "daylight_through_a_10_nm_film_percent": 46, "width_of_hyperbolic_range_eV": 0.0, "absorption_of_a_small_sphere_in_water_um2_per_um3": {"400 to 700 nm": 12, "700 to 1350 nm": 11}, "mean_interband_ε2_from_800_to_2500_nm": 9.0}, "structure": {"cell": {"a": 4.141, "c": 12.908}, "sites": [["Ba", "2a", 0, 0, 0], ["Mn", "2c", 0, 0.5, 0.25], ["Cu", "2d", 0, 0.5, 0.75], ["As", "4e", 0, 0, 0.3575]], "relaxed_in": "r²SCAN", "starting_structure": "a calculated one from the Alexandria database"}, "ground_state": {"method": "r²SCAN", "program": "dft", "energy_above_hull_meV_per_atom": 4, "magnetic_order": "ferromagnetic"}, "notes_on_the_results": {"notes": ["The free electrons' plasma energy is 3.06 eV (3.3 across c and 2.5 along c). The plasmon is given for light polarised across c, where the crystal conducts best. That polarisation's ε₁ first rises through zero at 1.13 eV, but with an ε₂ of 4.9 that is too damped to count as a plasmon. With such a loss a zero counts only if its width is under a fifth of its energy, and this one's width is 0.77 eV. The lowest zero that is sharp, or has little loss, is the plasmon at 12.93 eV.", "Up to 8 eV, the mean ε₂ of the transitions between bands has a local peak of 10 at 4.2 eV. For light polarised across c, the ε₂ of the transitions between bands is already over 1 at 0.3 eV, the lowest energy that is looked at, so no onset is given. A clear window, in which it stays under 1 just above the plasmon, is looked for only where the plasmon lies under 5 eV.", "At 633 nm, depending on the polarisation, it reflects 30% across c and 33% along c, a contrast of 3 points.", "Between 0.5 and 5 eV, a small sphere of it in water absorbs with its most prominent peak at 1.18 eV, where its cross-section for each volume is 15 μm² per μm³ and ε is 0.57 + 4.5i for the polarisation that absorbs most. By 5 eV that cross-section has risen further, to 51. The sphere's plasmon needs ε₁ near −3.5 and a small ε₂.", "From 5.77 eV to 6.08 eV, ε₁ is negative for one polarisation and positive for another, and that is the widest of several such stretches. But to count as hyperbolic it has to be larger in size than ε₂ in both, and no such range is 0.05 eV wide. Within that stretch it comes nearest at 5.96 eV, where ε is 0.26 + 6.2i across c and −0.51 + 5.8i along c."]}, "run_times": {"this_property": ["r²SCAN single point with independent-particle optics (5 atoms, 800 k-points, 400-point k-mesh for the optics, 82 bands, k·p interpolation between the k-points, spin-polarised): 1.7 min on 4 vCPUs (AMD EPYC)."]}}